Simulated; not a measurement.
{"formula": "Eu2Br5", "space_group": "P2_1/m", "property": "band gap", "method": {"name": "HSE06, without phonons or spin–orbit coupling", "program": "dft", "known_error": "In our tests HSE06 and r²SCAN disagreed on which magnets are half-metals, as on Co₂MnSi and Co₂FeSi, and we have no test of one spin's gap against measurement."}, "notes": ["HSE06 exaggerates a metal's splitting of the spins, and can make a half-metal of one that really has no such gap, or no moments.", "The calculation keeps the crystal's symmetry, so it could miss a gap that needs orbitals or charges to order, or atoms to pair.", "The remaining notes are on the crystal's structure and ground state.", "r²SCAN can make the volume of a compound of divalent Eu 5% too small."], "caution": "The crystal's structure or ground state is in some doubt; see the notes after the results.", "values": {"band_gap_eV": 0.0, "gap_of_one_spin_eV": 4.73}, "structure": {"cell": {"a": 7.72, "b": 4.238, "c": 13.426, "beta": 88.21}, "sites": [["Eu", "2e", 0.0645, 0.25, 0.1514], ["Eu", "2e", 0.5578, 0.25, 0.6538], ["Br", "2e", 0.1641, 0.25, 0.7756], ["Br", "2e", 0.1524, 0.25, 0.3705], ["Br", "2e", 0.4511, 0.25, 0.1799], ["Br", "2e", 0.6615, 0.25, 0.433], ["Br", "2e", 0.8033, 0.25, 0.9841]], "relaxed_in": "r²SCAN+rVV10", "starting_structure": "a calculated one, made by putting other elements into a structure from the Materials Project or the Crystallography Open Database and relaxing it with the learned potential PET-OMat"}, "ground_state": {"method": "r²SCAN+rVV10", "program": "dft", "energy_above_hull_meV_per_atom": 0, "band_gap_eV": 0.0, "magnetic_order": "ferromagnetic", "kind_of_order_is_decided_in_this_method": false}, "notes_on_the_results": {"notes": ["It is a half-metal in HSE06: the minority spin has a gap of 4.73 eV, with the Fermi level about 1.3 eV above the gap's lower edge.", "In r²SCAN+rVV10 it is a half-metal too.", "The remaining notes are on the crystal's structure and ground state.", "The crystal's strongest bonds, judged by their lengths, formed layers before its relaxation, and now form a three-dimensional network.", "The magnetic order is undecided, since the lowest states are too close to rank with confidence.", "r²SCAN puts europium's filled 4f states too high, which often closes a gap, and then makes its magnetic order unreliable. In that functional the crystal's electrons nearly fill whole bands, so the real one may well be a semiconductor.", "r²SCAN+rVV10 can choose the wrong magnetic order in a metal."]}, "run_times": {"this_property": ["HSE06 single point with band energies, 2 runs (14 atoms, 32 k-points, bands at 9 k-points, spin-polarised): 28 min each on 32 vCPUs.", "PBEsol+U single point (14 atoms, 6 k-points, spin-polarised): 32 s on 4 vCPUs (Intel Xeon 6975P-C).", "PBEsol+U search for the lowest filling of the orbitals (14 atoms, 6 k-points, spin-polarised, light settings): 9.6 min on 4 vCPUs (Intel Xeon Platinum 8259CL).", "PBEsol+U single point (14 atoms, 6 k-points, spin-polarised): 9 s on 4 vCPUs (Intel Xeon 6975P-C).", "Together these used 30 vCPU-hours."]}}